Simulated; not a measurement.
{"material": "amorphous Y₁O₀.₉₁N₀.₃₉ on monolayer MoS₂", "family": "amorphous insulators on monolayer channels", "design": {"channel": "MoS2", "host": "Y", "guest": null, "share": 0.5, "nitrogen": 0.3}, "what": "one periodic stack of partly crystallised Y₁O₀.₉₁N₀.₃₉ and monolayer MoS₂, with two interfaces", "formula": "Mo12Y48H8N20O46S24", "method": "A stack is periodic, with one perfect trigonal prismatic sheet of 12 formula units between the two faces of a film of the insulator. The film was melted and quenched alone by the learned potential PET-MAD, with every mass set to 25 u, and four hydrogens on each face, which extra anions balance (two H₂O in an oxide). Restraints kept it within 21 Å, the anions apart, and each hydrogen on an anion near its face. That potential, with D3's dispersion, laid the sheet on the film and set the stack's height. Then r²SCAN+rVV10 relaxed its atoms for up to about eight steps at Γ, and r²SCAN at one other k-point lined up the sheet and the film's middle by the potentials at their atoms. The insulator's edges are medians over 6 cells of the glass alone, which PET-MAD quenched and r²SCAN relaxed. They are from PBE0 with 1/ε∞ of exact exchange, in one snapshot of PET-MAD's zero-point and 300 K vibrations. The sheet is cut from the 2H crystal, as r²SCAN+rVV10 relaxes that. Its edges are the free sheet's in HSE06, each moved as spin–orbit coupling moves r²SCAN's. The code is our DFT code, but for the crystal, the spin–orbit shifts and the glass's ε∞, which are VASP's.", "check_against_measurements": {"summary": "This method failed its check, against 20 barriers for holes by photoemission on MoS₂ and WS₂ of one or more layers. A change of insulator was 1.31 eV off (root mean square), where 0.5 was allowed and predicting no change gives 1.28. The values were 1.0 eV off, and the worst, one each of TiO₂ and ZnO, 2.5 eV. Three changes of channel on silica were 0.95 eV off, against 0.57. Six conduction edges by internal photoemission were from 0.4 eV too low to 1.4 eV too high. These figures are from before hydrogen was tethered to the anions in the melt. The channel's gap, which the barrier for electrons subtracts, is unchecked, as are the density, the permittivity and the bonds.", "properties": {}}, "caveats": ["The barriers rest on the dipoles of the film's faces, which the potential and the assumed amount of hydrogen set, and the standard errors leave that out. The potential feels no long-range field, and nothing keeps a film unpolarised. So a stack's barriers are for the film's middle, between faces whose own can differ by 2 eV. An insulator that is grown on a sheet may meet it quite differently, and its screening of the sheet's gap isn't included.", "A stack has a gap if r²SCAN gives it over 0.3 eV at its one k-point. The others are averaged in, and the mean is unsound if they are the majority.", "By our own rule, a cell is partly crystallised if its cations' strongest Bragg peak is over half a perfect crystal's. Glassy ones have 0.15 to 0.4 of it, and some lie between.", "The hybrid's gaps of these glasses can miss those of real films by about 2 eV either way. Silica's is 9.9 eV against a measured 8.9 (Afanas'ev and Stesmans, 2000).", "The quick quench leaves defects in some films, such as molecules of water, or silicon with under four anions."], "caution": "Some of these results are doubtful; see the notes after them.", "this_stack": {"electron_barrier_ev": null, "hole_barrier_ev": null, "r2scan_gap_at_one_k_point_ev": 0.101}, "mean_of_all_stacks": {"electron_barrier_ev": null, "hole_barrier_ev": null, "percent_with_a_gap": 18.75}, "partly_crystallised": true, "strongest_bragg_peak_of_the_cations": 0.61, "closest_pair_across_without_hydrogen": {"atoms": "S–O", "angstrom": 2.97}, "hydrogens_on_no_anion": 0, "oxygens_with_two_or_more_hydrogens": 0, "quench_ps": 15.0, "structure_from_learned_potential": {"lattice_angstrom": [[11.0, 0.0, 0.0], [-5.5, 9.526, 0.0], [0.0, 0.0, 24.535]], "sites_fractional": [["Mo", 0.1749, 0.6356, 0.0748], ["S", 0.8425, 0.3035, 0.0088], ["S", 0.8376, 0.2997, 0.1354], ["Mo", 0.341, 0.9673, 0.0737], ["S", 0.0098, 0.6348, 0.0105], ["S", 0.0069, 0.6375, 0.1362], ["Mo", 0.1732, 0.1351, 0.0728], ["S", 0.8414, 0.8021, 0.0093], ["S", 0.8403, 0.8026, 0.136], ["Mo", 0.3422, 0.4688, 0.0742], ["S", 0.0077, 0.1375, 0.0095], ["S", 0.0064, 0.1352, 0.1365], ["Mo", 0.5073, 0.7996, 0.0731], ["S", 0.1746, 0.4688, 0.0121], ["S", 0.174, 0.4672, 0.1378], ["Mo", 0.5096, 0.3031, 0.0733], ["S", 0.173, 0.9654, 0.011], ["S", 0.174, 0.9691, 0.1366], ["Mo", 0.674, 0.6348, 0.0729], ["S", 0.3424, 0.3032, 0.0108], ["S", 0.3421, 0.3003, 0.1362], ["Mo", 0.8419, 0.9686, 0.0722], ["S", 0.5059, 0.6328, 0.0095], ["S", 0.5082, 0.635, 0.1372], ["Mo", 0.6738, 0.1352, 0.0715], ["S", 0.3407, 0.8007, 0.0106], ["S", 0.3432, 0.803, 0.1376], ["Mo", 0.8404, 0.4685, 0.073], ["S", 0.5038, 0.1338, 0.0091], ["S", 0.5082, 0.1355, 0.1363], ["Mo", 0.0058, 0.8008, 0.0733], ["S", 0.6748, 0.4686, 0.0093], ["S", 0.6746, 0.4692, 0.1369], ["Mo", 0.0061, 0.3015, 0.0737], ["S", 0.6744, 0.9676, 0.0089], ["S", 0.6751, 0.9676, 0.1345], ["O", 0.1055, 0.5132, 0.6949], ["Y", 0.7086, 0.6874, 0.7269], ["O", 0.0102, 0.7336, 0.3494], ["O", 0.2956, 0.1242, 0.3473], ["Y", 0.1042, 0.2294, 0.4989], ["O", 0.5807, 0.7383, 0.6715], ["Y", 0.4286, 0.587, 0.8534], ["Y", 0.2521, 0.9213, 0.7448], ["Y", 0.3807, 0.3527, 0.7608], ["O", 0.2068, 0.9408, 0.6282], ["Y", 0.7949, 0.195, 0.5471], ["O", 0.5723, 0.8748, 0.3211], ["Y", 0.6599, 0.3589, 0.6741], ["O", 0.6556, 0.6848, 0.8167], ["O", 0.2795, 0.9058, 0.2665], ["N", 0.2159, 0.5547, 0.3177], ["Y", 0.4215, 0.8154, 0.4561], ["Y", 0.342, 0.6363, 0.6861], ["Y", 0.1154, 0.4248, 0.7805], ["Y", 0.0357, 0.7234, 0.4379], ["O", 0.9122, 0.4552, 0.8013], ["Y", 0.8304, 0.8694, 0.4703], ["Y", 0.0472, 0.2959, 0.6577], ["N", 0.0203, 0.3261, 0.5685], ["Y", 0.1085, 0.361, 0.2699], ["O", 0.6801, 0.0859, 0.248], ["O", 0.9085, 0.2124, 0.3116], ["Y", 0.6943, 0.5025, 0.8366], ["Y", 0.7627, 0.3041, 0.2877], ["N", 0.9739, 0.469, 0.248], ["Y", 0.4232, 0.9713, 0.607], ["O", 0.1698, 0.7031, 0.7846], ["O", 0.4923, 0.3083, 0.4408], ["Y", 0.4524, 0.9604, 0.8638], ["N", 0.604, 0.2151, 0.8697], ["N", 0.2868, 0.3861, 0.6648], ["O", 0.5508, 0.5466, 0.3673], ["O", 0.5897, 0.9764, 0.7951], ["N", 0.9076, 0.6694, 0.8819], ["N", 0.0985, 0.9644, 0.4509], ["Y", 0.1015, 0.9115, 0.8785], ["O", 0.2575, 0.2064, 0.553], ["O", 0.5976, 0.7801, 0.4925], ["N", 0.3286, 0.3521, 0.271], ["Y", 0.7819, 0.6695, 0.3473], ["O", 0.1674, 0.2577, 0.8005], ["Y", 0.7828, 0.9606, 0.2845], ["O", 0.7257, 0.4503, 0.3383], ["O", 0.6926, 0.198, 0.7097], ["Y", 0.3476, 0.4587, 0.5757], ["O", 0.8575, 0.0962, 0.4835], ["Y", 0.7461, 0.9141, 0.8343], ["Y", 0.9746, 0.6027, 0.7286], ["Y", 0.3431, 0.074, 0.4294], ["N", 0.7938, 0.6404, 0.4475], ["Y", 0.0261, 0.0586, 0.7515], ["Y", 0.264, 0.1693, 0.6444], ["N", 0.3858, 0.0094, 0.5173], ["O", 0.1962, 0.6636, 0.4591], ["O", 0.5536, 0.5048, 0.5485], ["O", 0.8394, 0.9352, 0.376], ["O", 0.9525, 0.2289, 0.7409], ["Y", 0.6398, 0.9753, 0.7052], ["O", 0.9714, 0.9863, 0.8393], ["O", 0.6461, 0.0019, 0.6049], ["O", 0.402, 0.8723, 0.6916], ["Y", 0.4799, 0.0049, 0.3138], ["N", 0.6931, 0.7285, 0.2736], ["Y", 0.8535, 0.1742, 0.3979], ["O", 0.8475, 0.143, 0.8593], ["Y", 0.6371, 0.7981, 0.5823], ["O", 0.1832, 0.1162, 0.9144], ["O", 0.2781, 0.1332, 0.7299], ["N", 0.625, 0.4527, 0.7479], ["N", 0.827, 0.5925, 0.6535], ["O", 0.9408, 0.4008, 0.4224], ["N", 0.7278, 0.3496, 0.5245], ["O", 0.4823, 0.1988, 0.6221], ["O", 0.091, 0.2433, 0.4057], ["N", 0.0387, 0.7034, 0.5373], ["O", 0.3447, 0.6641, 0.5912], ["N", 0.0146, 0.8285, 0.7325], ["Y", 0.499, 0.267, 0.5338], ["N", 0.8486, 0.833, 0.563], ["Y", 0.7604, 0.2229, 0.7987], ["Y", 0.4603, 0.6487, 0.3176], ["O", 0.3774, 0.9211, 0.3935], ["Y", 0.5114, 0.5538, 0.4547], ["O", 0.4102, 0.6514, 0.4061], ["N", 0.2717, 0.4528, 0.4912], ["O", 0.7874, 0.9197, 0.7451], ["Y", 0.9751, 0.8411, 0.6428], ["O", 0.0345, 0.077, 0.6588], ["N", 0.1737, 0.4656, 0.8735], ["Y", 0.1517, 0.9362, 0.5377], ["O", 0.5195, 0.2107, 0.2741], ["Y", 0.0786, 0.6173, 0.8664], ["Y", 0.2592, 0.0969, 0.2553], ["Y", 0.4025, 0.2197, 0.8939], ["O", 0.3112, 0.0301, 0.83], ["O", 0.5425, 0.8149, 0.8921], ["Y", 0.0635, 0.2043, 0.8797], ["Y", 0.0715, 0.0546, 0.3661], ["N", 0.462, 0.4102, 0.8542], ["O", 0.3543, 0.5501, 0.7691], ["Y", 0.8061, 0.5919, 0.5519], ["Y", 0.1341, 0.5646, 0.5414], ["Y", 0.7354, 0.3923, 0.4286], ["O", 0.0461, 0.0455, 0.2777], ["Y", 0.1242, 0.6843, 0.2886], ["O", 0.2393, 0.8158, 0.8977], ["O", 0.6661, 0.1875, 0.3746], ["Y", 0.1784, 0.4874, 0.4076], ["Y", 0.483, 0.3391, 0.3327], ["H", 0.3882, 0.4014, 0.2371], ["H", 0.9434, 0.4778, 0.2098], ["H", 0.7021, 0.6829, 0.2388], ["H", 0.633, 0.0687, 0.2135], ["H", 0.1728, 0.4752, 0.9151], ["H", 0.8689, 0.6719, 0.9195], ["H", 0.674, 0.2332, 0.9007], ["H", 0.5553, 0.8152, 0.9312]]}, "structure_after_r2scan": {"lattice_angstrom": [[11.0, 0.0, 0.0], [-5.5, 9.526, 0.0], [0.0, 0.0, 24.535]], "sites_fractional": [["Mo", 0.1867, 0.6138, 0.0755], ["S", 0.8532, 0.2799, 0.0106], ["S", 0.8504, 0.2798, 0.1382], ["Mo", 0.3514, 0.9447, 0.0746], ["S", 0.0217, 0.6131, 0.0099], ["S", 0.0202, 0.6166, 0.137], ["Mo", 0.1856, 0.1133, 0.0742], ["S", 0.8512, 0.7799, 0.0106], ["S", 0.853, 0.7794, 0.138], ["Mo", 0.3535, 0.4461, 0.0762], ["S", 0.0183, 0.1149, 0.0115], ["S", 0.0189, 0.113, 0.1387], ["Mo", 0.5186, 0.7784, 0.0757], ["S", 0.1866, 0.4456, 0.0132], ["S", 0.1848, 0.4461, 0.1403], ["Mo", 0.5205, 0.2798, 0.0746], ["S", 0.186, 0.9469, 0.0108], ["S", 0.1847, 0.9463, 0.1379], ["Mo", 0.6855, 0.6126, 0.0746], ["S", 0.3542, 0.2812, 0.0116], ["S", 0.3535, 0.2768, 0.1387], ["Mo", 0.8525, 0.9462, 0.0748], ["S", 0.5173, 0.6117, 0.0115], ["S", 0.5205, 0.6131, 0.1396], ["Mo", 0.686, 0.1126, 0.0741], ["S", 0.3529, 0.7785, 0.0115], ["S", 0.3527, 0.7803, 0.1394], ["Mo", 0.8536, 0.4473, 0.0739], ["S", 0.5176, 0.1112, 0.0106], ["S", 0.5182, 0.1118, 0.1375], ["Mo", 0.019, 0.7801, 0.0732], ["S", 0.6863, 0.4468, 0.0104], ["S", 0.687, 0.4464, 0.1383], ["Mo", 0.0176, 0.2798, 0.0757], ["S", 0.6853, 0.9449, 0.0115], ["S", 0.6868, 0.9457, 0.1384], ["O", 0.1032, 0.5202, 0.6973], ["Y", 0.7107, 0.6963, 0.726], ["O", 0.0054, 0.7428, 0.3495], ["O", 0.2938, 0.132, 0.3461], ["Y", 0.1017, 0.2347, 0.4974], ["O", 0.5782, 0.7449, 0.6717], ["Y", 0.4283, 0.5907, 0.8524], ["Y", 0.2476, 0.9282, 0.7399], ["Y", 0.3793, 0.3602, 0.7581], ["O", 0.2054, 0.9492, 0.6292], ["Y", 0.7944, 0.2039, 0.5472], ["O", 0.5691, 0.8844, 0.3207], ["Y", 0.6586, 0.3642, 0.6727], ["O", 0.6579, 0.691, 0.8175], ["O", 0.2755, 0.9115, 0.2656], ["N", 0.2112, 0.5632, 0.3171], ["Y", 0.415, 0.8222, 0.4569], ["Y", 0.3401, 0.643, 0.6855], ["Y", 0.1134, 0.4284, 0.7807], ["Y", 0.0344, 0.7355, 0.4382], ["O", 0.9125, 0.46, 0.802], ["Y", 0.8256, 0.8787, 0.4717], ["Y", 0.0425, 0.302, 0.6582], ["N", 0.0204, 0.3348, 0.5686], ["Y", 0.1047, 0.3665, 0.2716], ["O", 0.6773, 0.095, 0.2465], ["O", 0.901, 0.2162, 0.3108], ["Y", 0.6935, 0.5094, 0.8352], ["Y", 0.7578, 0.3099, 0.2895], ["N", 0.9704, 0.4747, 0.2467], ["Y", 0.4225, 0.9802, 0.6064], ["O", 0.1668, 0.7194, 0.7875], ["O", 0.4908, 0.3177, 0.4401], ["Y", 0.4419, 0.955, 0.8581], ["N", 0.5939, 0.2028, 0.8707], ["N", 0.2827, 0.393, 0.6657], ["O", 0.5453, 0.5545, 0.3663], ["O", 0.5915, 0.9823, 0.7927], ["N", 0.9072, 0.6722, 0.8845], ["N", 0.097, 0.9762, 0.4511], ["Y", 0.1004, 0.913, 0.873], ["O", 0.2544, 0.2136, 0.5526], ["O", 0.5928, 0.7881, 0.4916], ["N", 0.3212, 0.3563, 0.2683], ["Y", 0.7772, 0.6796, 0.3487], ["O", 0.1685, 0.2627, 0.801], ["Y", 0.7792, 0.9703, 0.2847], ["O", 0.7214, 0.4599, 0.3376], ["O", 0.6965, 0.2068, 0.7079], ["Y", 0.3392, 0.4632, 0.5746], ["O", 0.854, 0.1046, 0.4828], ["Y", 0.7436, 0.9209, 0.8326], ["Y", 0.9708, 0.6084, 0.7295], ["Y", 0.3422, 0.0847, 0.4292], ["N", 0.7907, 0.6485, 0.4472], ["Y", 0.0241, 0.0641, 0.7505], ["Y", 0.2605, 0.177, 0.6433], ["N", 0.3824, 0.0165, 0.5163], ["O", 0.1893, 0.6696, 0.4594], ["O", 0.5473, 0.5131, 0.5482], ["O", 0.8358, 0.9412, 0.3749], ["O", 0.9505, 0.2334, 0.7421], ["Y", 0.6398, 0.9807, 0.7029], ["O", 0.9678, 0.9901, 0.8391], ["O", 0.643, 0.0083, 0.6038], ["O", 0.4004, 0.8795, 0.6906], ["Y", 0.4748, 0.0129, 0.3146], ["N", 0.6911, 0.7384, 0.2708], ["Y", 0.8495, 0.1809, 0.398], ["O", 0.849, 0.1504, 0.8589], ["Y", 0.6282, 0.7994, 0.5815], ["O", 0.1797, 0.1116, 0.915], ["O", 0.2764, 0.1407, 0.7288], ["N", 0.6269, 0.4599, 0.7473], ["N", 0.8251, 0.5983, 0.6531], ["O", 0.9352, 0.4054, 0.4213], ["N", 0.7254, 0.3593, 0.5246], ["O", 0.4799, 0.2065, 0.6213], ["O", 0.0855, 0.2499, 0.4036], ["N", 0.0359, 0.7145, 0.5389], ["O", 0.3384, 0.6686, 0.591], ["N", 0.0076, 0.834, 0.7316], ["Y", 0.4975, 0.2778, 0.5334], ["N", 0.8394, 0.8381, 0.5632], ["Y", 0.7586, 0.227, 0.7976], ["Y", 0.455, 0.6598, 0.319], ["O", 0.3714, 0.9276, 0.3935], ["Y", 0.5057, 0.5612, 0.4545], ["O", 0.4044, 0.6595, 0.4062], ["N", 0.2672, 0.4572, 0.4898], ["O", 0.7863, 0.9254, 0.7444], ["Y", 0.9716, 0.8461, 0.6406], ["O", 0.0322, 0.085, 0.6584], ["N", 0.1732, 0.4708, 0.874], ["Y", 0.1539, 0.948, 0.5374], ["O", 0.5165, 0.2184, 0.2728], ["Y", 0.0748, 0.6203, 0.8675], ["Y", 0.2562, 0.1058, 0.2551], ["Y", 0.3983, 0.218, 0.8897], ["O", 0.3058, 0.0324, 0.8268], ["O", 0.5393, 0.8181, 0.8908], ["Y", 0.0633, 0.2065, 0.8791], ["Y", 0.067, 0.0596, 0.3659], ["N", 0.4635, 0.4144, 0.8536], ["O", 0.3532, 0.557, 0.7693], ["Y", 0.8023, 0.5992, 0.5509], ["Y", 0.1283, 0.572, 0.5418], ["Y", 0.7327, 0.4015, 0.4288], ["O", 0.0442, 0.0562, 0.2768], ["Y", 0.1193, 0.6922, 0.2892], ["O", 0.2377, 0.82, 0.9], ["O", 0.6608, 0.1948, 0.3733], ["Y", 0.1733, 0.4941, 0.4083], ["Y", 0.4805, 0.3485, 0.3321], ["H", 0.3883, 0.4166, 0.2376], ["H", 0.9186, 0.4815, 0.2133], ["H", 0.7014, 0.6795, 0.2409], ["H", 0.616, 0.0781, 0.2159], ["H", 0.1771, 0.4841, 0.9155], ["H", 0.851, 0.699, 0.9101], ["H", 0.6684, 0.217, 0.8993], ["H", 0.5505, 0.822, 0.9299]]}, "definitions": "The barrier for holes is the channel's valence edge less the insulator's, and that for electrons is the insulator's conduction edge less the channel's. By our own rule, the glass's valence edge passes over one filled level for every 20 anions, which in oxides usually puts it 0.2 to 0.7 eV under the highest, and with nitrogen can put it further. Its conduction edge passes over up to as many empty levels that are spread over fewer than ten atoms.", "notes_on_the_results": {"caveats": ["Half or more of this design's stacks partly crystallised, so its mean barriers aren't those of a wholly amorphous insulator."], "why_null": "Most of this design's stacks have no gap, so charge can cross their interfaces and pin the line-up. The mean barriers are left null, as are those of each stack with no gap."}, "run_times": ["r²SCAN and HSE06 on the channel in our DFT code, 2 runs (3 to 12 atoms): 8 to 30 s each on 16 vCPUs (AMD EPYC, Intel Xeon).", "melt, quench and vibrations of the glass with PET-MAD, 6 runs (99 atoms): 997 to 1,136 s each on 4 vCPUs (Intel Xeon).", "r²SCAN relaxation of the glass in our DFT code, 6 runs (99 atoms): 90 to 743 s each on 16 vCPUs (AMD EPYC).", "levels of the glass in our DFT code, once with HSE06 and twice with dielectric-dependent PBE0, 6 runs (99 atoms): 201 to 365 s each on 16 vCPUs (AMD EPYC).", "melt and quench of the film with PET-MAD, 16 runs (122 atoms): 657 to 1,640 s each on 4 vCPUs (AMD EPYC, Intel Xeon).", "relaxation of the sheet on the film with PET-MAD and D3, 16 runs (158 atoms): 178 to 999 s each on 4 vCPUs (AMD EPYC, Intel Xeon).", "r²SCAN+rVV10 relaxation of the stack in our DFT code, 16 runs (158 atoms): 54 to 138 s each on 16 vCPUs (AMD EPYC, Intel Xeon)."]}